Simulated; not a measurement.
{"formula": "BNH2Br2", "space_group": "Cmc2_1", "property": "effective masses", "method": {"name": "r²SCAN+rVV10 without spin–orbit coupling or phonons, as the bare bands' conductivity masses, averaged over each edge's carriers at 300 K", "program": "The DFT code and BoltzTraP2 26.3.1", "known_error": "In our tests against HSE06 with spin–orbit coupling, r²SCAN's mean masses were 8% off for the electrons of 12 semiconductors and 13% off for the holes of nine, which were mostly too light."}, "notes": ["A carrier's mass is the harmonic mean over directions.", "The distance to the next band is the least at one k-point, among the states within 0.1 eV of the edge.", "Coordinates of k are in the reciprocal axes of the conventional cell.", "The remaining notes are on the crystal's structure and ground state.", "The gap in r²SCAN+rVV10 is typically 20 to 30% too narrow, by our tests."], "structure": {"cell": {"a": 12.804, "b": 6.608, "c": 4.668}, "sites": [["B", "4a", 0, 0.1144, 0], ["N", "4a", 0, 0.093, 0.3394], ["H", "8b", 0.0632, 0.1731, 0.4145], ["Br", "8b", 0.132, 0.2642, 0.8915]], "relaxed_in": "r²SCAN+rVV10", "starting_structure": "a calculated one from the Alexandria database"}, "values": {"electron_mass_mₑ": 0.89, "electron_masses_by_direction_mₑ": {"along c": 0.62, "along a": 1.1, "along b": 1.2}, "electron_density_of_states_mass_mₑ": 0.89, "effective_density_of_conduction_states_at_300_K_per_cm3": 2.1e+19, "conduction_bottom_at": "zone-boundary point k = (1, 0, 0)", "distance_to_the_next_conduction_band_eV": 0.7, "hole_mass_mₑ": 1.5, "hole_masses_by_direction_mₑ": {"along a": 1.1, "along b": 1.6, "along c": 2.6}, "hole_density_of_states_mass_mₑ": 1.5, "effective_density_of_valence_states_at_300_K_per_cm3": 4.8e+19, "valence_top_at": "zone-boundary point k = (1, 0, 0)", "distance_to_the_next_valence_band_eV": 0.48}, "ground_state": {"method": "r²SCAN+rVV10", "program": "dft", "energy_above_hull_meV_per_atom": 44, "magnetic_order": "none"}, "run_times": {"this_property": ["r²SCAN+rVV10 single point with band energies (12 atoms, 48 k-points, bands at 56 k-points): 9 s on 4 vCPUs (Intel Xeon).", "r²SCAN+rVV10 single point with band energies, 4 runs (12 atoms, 48 k-points): from 6 s (bands at 225 k-points) to 16 s (bands at 320 k-points) on 16 vCPUs, summing to 46 s.", "BoltzTraP2, band interpolation and Boltzmann transport (12 atoms, 4 bands, 393 irreducible k-points): 4 s on 4 vCPUs (AMD EPYC).", "Together these used 13 vCPU-minutes."]}}